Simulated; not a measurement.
{"fragment": "PhEt", "formula": "C8H10", "abbreviations": {"PhEt": "ethylbenzene, C8H10"}, "face": "Ru(10-15)", "about": "Part of a network of reactions for the thermal atomic layer deposition of Ru on itself. The slab was cut from the crystal at rev-vdW-DF2's lattice (a = 2.711, c = 4.276 Å), and is 7.2 Å thick, with its lowest 50% of atoms held. It has narrow (0001) terraces, between steps of both close-packed sorts. In rev-vdW-DF2's tests of this slab with Cl, CO and an adatom, a finer k-mesh than the energies' moved an energy of adsorption by up to 0.01 eV (0.6%), a wider cell (where the site was the same) by 0.01 eV (0.6%), and more held layers by 0.13 eV (7.0%), where the percentages are of those energies' mean size.", "method": "Plane-wave PAW DFT. rev-vdW-DF2 made the structures and vibrations, from starts that learned potentials proposed, and r²SCAN+rVV10, optB88-vdW and RPBE are single points on those structures. optB88-vdW is close kin to rev-vdW-DF2, so their agreement shows little, and RPBE has no dispersion, so it binds large fragments too weakly. A star marks what is adsorbed. Each fragment is alone in its cell on a clean face, where a film that grows is crowded and rough. Energies are electronic, with no zero-point energy unless they say so. The slab is Ru80, with its lowest 40 atoms held, in a cell of 1.35 nm² by 25 Å, with a dipole correction. Its k-mesh is 2×2 shifted for structures and 3×3 for energies, which are extrapolated from a Gaussian smearing of 0.2 eV. Each energy had a search for lower electronic states. rev-vdW-DF2's also tested for a magnet, and the other methods have spin only where it found one. Free molecules and solids were relaxed in rev-vdW-DF2 too, in cells and meshes of their own, and each method has one cutoff for them and the slab. Atoms count as bonded within 1.22 times the sum of their covalent radii plus 0.1 Å, and hollows of different stacking aren't told apart. Wavenumbers are with the slab held still, so by the reduced mass the stretch of a bond to one of its atoms is too low, by up to about half where that atom is much the lighter.", "search": "The learned potential PET-MAD relaxed 112 starts, which were made by docking it at random sites. It then tried 96 changes to the lowest. Another learned potential relaxed 144 more starts. DFT relaxed 5 of the proposed structures.", "known_errors": ["Against 9 binding energies of H, O and small molecules on Ru, Rh and Ir, derived from measurements, the mean absolute error was 0.33 eV (29% of the mean size) in rev-vdW-DF2, 0.49 (43%) in r²SCAN+rVV10, 0.33 (29%) in optB88-vdW and 0.29 (25%) in RPBE. In rev-vdW-DF2, all of them were too strong. RPBE's error is mostly that of NH₃ and two alkanes, which it binds too weakly or not at all. In rev-vdW-DF2, 7 differences between them of over 0.2 eV (0.61 on average) were 25% off, and 100% had the right sign. So rev-vdW-DF2 missed our pass mark (0.2 eV and 25%, with differences under 50% off and 85% right in sign). Trends between faces are barely tested. No measured case had a halogen, a precursor or a large ligand, or was on Mo or a compound.", "A random 75 early fragments were searched again, about three times as hard and from another seed. In rev-vdW-DF2 that found a state over 0.1 eV lower (3% of a mean formation energy) in 6 of them, by at most 0.8 eV. The larger ones among them had had about 50 to 65 starts on PET-MAD, where later ones have 112."], "first_starts_that_became_something_else_on_PET-MAD": {"cyclo[C(CH2CH3)CCHCHCHCH]* + H*": 5, "cyclo[C(CH2CH3)CHCHCCHCH]* + H*": 5, "cyclo[C(CH2CH3)CHCCHCHCH]* + H*": 2}, "adsorption_energy_eV": {"reaction": "PhEt(g) → PhEt*", "rev-vdW-DF2": -2.7, "r²SCAN+rVV10": -3.17, "optB88-vdW": -2.55, "RPBE": -0.75, "range": "2.42 eV, 106% of their mean size (0.62 eV without RPBE)", "signs": "agree"}, "formation_energy_eV": {"reaction": "8 CH4(g) → PhEt* + 11 H2(g)", "rev-vdW-DF2": 4.8, "r²SCAN+rVV10": 5.41, "optB88-vdW": 4.87, "RPBE": 7.73, "range": "2.93 eV, 51% of their mean size (0.61 eV without RPBE)", "signs": "agree"}, "desorption": {"about": "Whole, by detailed balance with an ideal gas, assuming that every collision sticks with no barrier, on 15 sites a nm². It may react sooner. The adsorbate's atoms vibrate harmonically on a rigid slab, with imaginary modes and those under 50 cm⁻¹ raised to that, which understates the entropy of what is loosely bound.", "°C": [200, 300, 400], "rev-vdW-DF2_zero_point_change_on_adsorbing_eV": -0.06, "free_energy_of_adsorption_at_10_Pa_eV": {"rev-vdW-DF2": [-1.35, -1.06, -0.78], "r²SCAN+rVV10": [-1.81, -1.52, -1.24], "optB88-vdW": [-1.19, -0.91, -0.62], "RPBE": [0.6, 0.89, 1.18]}, "log10_rate_constant_per_s": {"rev-vdW-DF2": [-10.5, -5.5, -2.0], "r²SCAN+rVV10": [-15.4, -9.5, -5.5], "optB88-vdW": [-8.8, -4.1, -0.8], "RPBE": [10.3, 11.7, 12.6], "range": [25.7, 21.2, 18.1], "range_without_RPBE": [6.6, 5.4, 4.7]}}, "in_rev-vdW-DF2": {"bonded": "C to 1 Ru (×4)", "bonds_to_the_slab_Å": {"C8–Ru(s)": [2.18], "C11–Ru(s)": [2.18], "C13–Ru(s)": [2.19], "C17–Ru(s)": [2.19]}, "own_bonds_Å": {"C1–C5": 1.53, "C5–C8": 1.51, "C8–C9": 1.44, "C9–C11": 1.43, "C11–C13": 1.43, "C13–C15": 1.43, "C8–C17": 1.44, "C15–C17": 1.44}, "bader_charge_e": -0.23, "bader_charges_e": {"C1": -0.04, "C5": 0.07, "C8": -0.09, "C9": -0.08, "C11": -0.11, "C13": -0.1, "C15": -0.09, "C17": -0.11}, "work_function_eV": {"clean": 4.87, "with_it": 4.04}, "d_band_centre_of_the_bonded_atoms_when_clean_eV": -1.32, "largest_move_of_a_slab_atom_Å": 0.07, "wavenumbers_cm-1": "42 54 72 118 154 198 206 249 349 351 388 412 486 531 564 635 730 739 766 769 785 856 873 937 957 968 985 1003 1051 1096 1117 1160 1222 1254 1290 1314 1336 1355 1402 1403 1413 1426 1448 1487 2568 2895 2898 2947 2991 3026 3062 3081 3084 3096", "poses_and_their_eV_above_it_on_the_structures_mesh": [["C to 1 Ru (×4)", 0.0], ["C to 1 Ru (×6)", 0.02], ["C to 1 Ru (×6)", 0.05], ["C to 1 Ru (×4)", 0.06]], "structure_Å": "C1 0.00 0.00 2.29; H2 1.11 0.06 2.27; H3 -0.42 -0.43 1.33; H4 -0.26 -0.77 3.03; C5 -0.68 1.34 2.58; H6 -0.72 1.49 3.68; H7 -1.73 1.29 2.23; C8 -0.03 2.56 1.98; C9 -0.84 3.72 1.74; H10 -1.92 3.57 1.62; C11 -0.38 5.06 1.95; H12 -1.09 5.84 2.20; C13 1.04 5.27 2.01; H14 1.47 6.22 2.31; C15 1.88 4.13 1.79; H16 2.97 4.29 1.78; C17 1.39 2.78 1.96; H18 2.10 2.01 2.27; Ru(s) 0.67 2.52 -0.09; Ru(s) 0.38 5.24 -0.08"}, "run_times": ["a search for a fragment's poses with the learned potential PET-MAD (98 atoms): 733 s on 16 vCPUs (AMD EPYC).", "relaxations with a learned potential, and not DFT (98 atoms): 40 s on one shared H100.", "rev-vdW-DF2 relaxation of a slab, 6 runs (80 to 98 atoms): 45 to 967 s each on 16 vCPUs (AMD EPYC, Intel Xeon).", "rev-vdW-DF2 single point on a slab, with a search for lower electronic states, 4 runs (80 to 98 atoms): 31 to 2,462 s each on 16 vCPUs (AMD EPYC, Intel Xeon).", "r²SCAN+rVV10 single point on a slab, with a search for lower electronic states, 2 runs (80 to 98 atoms): 170 to 251 s each on 16 vCPUs (AMD EPYC).", "optB88-vdW single point on a slab, with a search for lower electronic states, 2 runs (80 to 98 atoms): 45 to 135 s each on 16 vCPUs (AMD EPYC, Intel Xeon).", "RPBE single point on a slab, with a search for lower electronic states, 2 runs (80 to 98 atoms): 39 to 64 s each on 16 vCPUs (AMD EPYC).", "rev-vdW-DF2 force constants of an adsorbate by finite differences in the DFT code, 3 runs (98 atoms): 966 to 1,486 s each on 16 vCPUs (AMD EPYC, Intel Xeon)."]}